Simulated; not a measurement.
{"material": "amorphous SiO₂/largely crystalline HfO₂ with an oxide layer of 75% Ce and 25% V", "family": "dipole layers between amorphous silica and largely crystalline hafnia", "design": {"dopant": "V", "codopant": "Ce", "share": 75}, "added_cations_1e14_per_cm2": {"Ce": 5.44, "V": 1.81}, "method": "Learned potentials made this structure. NEP89 quenched the two films, and PET-MAD relaxed them, and then, with every mass set to 25 u, melted the middle of the stack at 5000 K, held it at 3200 K for 4.5 ps, cooled it to 1400 K in 9 ps and then to 100 K, and relaxed it. r²SCAN at 500 eV (PAW, Γ point, dipole correction) then relaxed it for up to 12 steps, towards 0.12 eV/Å. Atoms tagged 0 stayed where the potentials put them, and those tagged 2 moved as one body. The undoped stacks' and crystalline oxides' values were calculated beforehand in the DFT code, with the same PAW files. A threshold shift is the vacuum step of a blank, which is the same stack with a layer of HfO₂, less this stack's.", "check_against_measurements": "This method missed its check: for six elements, differences between mean shifts were 0.32 V off, where 0.25 was allowed and predicting no change gives 0.44. That supports a large change's direction, and not its size. The other quantities are unchecked. No measured shift was compared for Ce. No measured shift was compared for V.", "limits": "There is no silicon channel, gate metal or fixed charge, and the layer was put at the interface by hand. The potentials have no explicit long-range electrostatics. PET-MAD's energies favour large dipoles more than r²SCAN's do, so it probably exaggerates differences between layers. The slab's free faces can set its gap. The melt's height is fixed by an assumed volume for each oxide, which the added thickness mostly repeats.", "note": "This is one small glass. Its step scatters from glass to glass by 0.6 to 1.2 V, depending on the layer, so only the mean of many is a prediction. A state's shares are as the DFT code divides it among the atoms, and another division would give other shares.", "zero_of_the_shifts": "The blank only adds HfO₂ to HfO₂, which should shift nothing, yet its vacuum step lies 0.26 ± 0.05 V from that of the stack with no layer, for an unknown cause. So the zero of these shifts is unsure by about that much, and those from the blank were mostly more negative than the measured ones.", "threshold_shift_of_all_cells_V": {"mean": -0.461, "standard_error": 0.061, "cells": 122, "mean_from_the_stack_with_no_layer": -0.198}, "r2SCAN": {"vacuum_step_hafnia_less_silica_eV": 0.032, "slab_gap_eV": 0.959, "highest_filled_state_shares": {"O": 0.95, "Si": 0.0, "Hf": 0.05, "Ce": 0.0, "V": 0.0}, "lowest_empty_state_shares": {"O": 0.04, "Si": 0.0, "Hf": 0.0, "Ce": 0.95, "V": 0.0}, "threshold_shift_V": -1.616, "largest_force_left_eV_per_angstrom": 0.343, "dopants": {"Ce": {"effective_coordination_number": 4.61, "oxygen_bond_angstrom": 2.192, "share_of_its_oxygens_on_Si": 0.34, "share_of_its_oxygens_on_Hf": 0.62}, "V": {"effective_coordination_number": 4.0, "oxygen_bond_angstrom": 1.733, "share_of_its_oxygens_on_Si": 0.0, "share_of_its_oxygens_on_Hf": 0.88}}, "Si_O_Si_bridges": 43, "oxygens_on_one_Si": 10, "O_O_bonds": 0}, "structure_from_the_learned_potentials": {"cell_angstrom": [10.5, 10.5, 30.0], "elements": "O O Si O O O O Si O O O Si O O O Si O Si Si O O O O O O O Si O Si Si O O O Si O O Si O Si O Si O O O O Si O O Si O Si O O O O Si O O Si O O Si Si O O Si Si O Si Si O O O Hf O Hf O Hf Hf Hf Hf Hf O O O O O Hf O O O O O O O Hf O Hf O Hf O Hf O O Hf O Hf O Hf O O O Hf O O O O Hf O O O O O Hf O Hf Hf O O O Hf O Hf O O O O Hf O Hf O O O O Ce O O O Ce O O O O O V O Ce O O O O O V O O O Ce Ce Ce", "tags": "0111011001111001111101001101100101010000011001100000110001111011000011011112221212222212111212112221222111221211112221221212112112111111222221211111111111111111111111111", "positions_angstrom": [[8.967, 6.445, 8.461], [0.307, 8.117, 13.404], [2.034, 2.454, 13.706], [5.221, 6.398, 10.198], [9.405, 0.626, 8.347], [1.451, 5.848, 12.733], [9.147, 4.668, 10.503], [9.169, 3.607, 6.592], [5.308, 5.463, 5.633], [5.638, 1.469, 11.768], [7.284, 3.536, 16.172], [4.344, 7.584, 13.232], [6.684, 3.274, 10.237], [7.286, 8.563, 8.225], [1.901, 3.538, 7.874], [0.757, 9.678, 13.594], [5.282, 2.631, 14.711], [1.999, 4.279, 9.283], [8.842, 0.076, 9.767], [2.652, 9.548, 9.931], [4.008, 9.13, 7.714], [3.639, 4.674, 9.305], [6.119, 5.39, 8.066], [0.86, 5.498, 9.134], [2.006, 9.957, 12.489], [8.956, 10.021, 18.79], [3.455, 10.267, 8.709], [9.623, 0.985, 10.856], [3.103, 9.281, 11.458], [6.698, 5.622, 6.514], [3.082, 10.198, 5.552], [9.45, 5.829, 13.584], [2.336, 0.606, 7.885], [0.366, 6.524, 13.751], [7.866, 4.524, 6.167], [3.225, 2.077, 12.665], [9.377, 0.523, 6.72], [7.292, 7.122, 6.158], [1.704, 3.716, 6.271], [3.676, 7.601, 5.418], [1.979, 0.696, 6.29], [4.714, 9.766, 11.374], [1.253, 9.708, 15.152], [3.804, 6.419, 7.598], [4.608, 0.813, 9.232], [2.797, 5.209, 13.359], [7.192, 0.104, 10.068], [8.884, 2.026, 6.268], [8.414, 7.812, 9.135], [9.402, 3.874, 8.177], [4.685, 5.792, 8.789], [0.396, 0.261, 6.143], [2.071, 3.288, 10.513], [3.895, 4.741, 12.293], [2.661, 4.949, 5.708], [9.754, 5.168, 9.082], [0.123, 4.007, 5.91], [0.601, 2.467, 12.905], [9.835, 1.615, 12.343], [6.34, 10.427, 14.969], [7.626, 7.296, 10.507], [7.172, 8.71, 6.591], [7.859, 3.86, 11.118], [3.648, 6.382, 14.156], [8.358, 9.813, 6.222], [4.127, 9.036, 6.097], [3.829, 6.07, 6.015], [2.122, 2.226, 5.715], [6.445, 6.527, 11.3], [5.658, 0.389, 10.57], [5.762, 9.239, 5.925], [9.346, 9.005, 9.715], [2.283, 3.976, 14.327], [5.364, 4.286, 19.863], [3.499, 6.774, 17.164], [3.776, 9.524, 23.047], [0.275, 5.643, 24.527], [2.023, 1.688, 24.15], [0.866, 4.511, 16.694], [7.272, 4.28, 23.057], [5.537, 0.426, 20.383], [2.025, 6.94, 24.155], [9.014, 5.69, 22.575], [7.276, 8.088, 24.582], [9.012, 0.44, 22.564], [0.274, 8.086, 24.578], [3.783, 9.977, 20.88], [0.274, 4.277, 23.052], [7.338, 10.211, 20.927], [9.812, 3.686, 15.791], [2.324, 1.443, 14.919], [5.527, 8.41, 22.766], [5.822, 8.004, 16.937], [2.023, 5.689, 22.572], [0.041, 6.718, 19.923], [1.663, 3.075, 19.35], [7.272, 2.835, 24.58], [7.274, 9.526, 23.047], [9.021, 3.164, 22.763], [2.402, 0.86, 16.978], [9.023, 8.41, 22.763], [0.273, 9.525, 23.049], [7.268, 0.393, 24.521], [0.579, 4.295, 20.891], [4.351, 8.036, 18.594], [7.733, 4.418, 18.446], [9.02, 1.69, 24.149], [5.522, 3.164, 22.766], [1.882, 0.024, 20.225], [5.525, 5.692, 22.574], [2.876, 7.629, 19.901], [10.385, 3.493, 18.368], [8.676, 2.682, 17.483], [5.059, 4.113, 17.826], [3.776, 0.39, 24.52], [2.026, 3.161, 22.76], [0.274, 2.833, 24.573], [9.198, 0.594, 20.515], [5.521, 0.441, 22.562], [3.774, 8.085, 24.578], [7.092, 4.392, 20.975], [2.024, 8.41, 22.763], [3.509, 4.414, 20.711], [5.526, 6.939, 24.16], [5.464, 6.353, 19.178], [5.548, 2.557, 16.697], [5.522, 1.686, 24.15], [7.061, 5.102, 11.959], [5.492, 2.296, 19.876], [0.266, 0.393, 24.52], [6.608, 9.872, 16.843], [3.31, 7.765, 11.957], [1.962, 5.991, 20.395], [0.202, 9.649, 20.929], [1.902, 5.035, 18.629], [0.654, 1.638, 20.437], [7.271, 5.643, 24.537], [9.023, 6.941, 24.159], [3.771, 2.833, 24.58], [3.774, 4.277, 23.054], [2.021, 0.438, 22.567], [0.234, 8.311, 17.392], [3.774, 5.643, 24.529], [1.979, 2.86, 17.186], [6.582, 5.995, 17.259], [8.502, 9.35, 16.411], [7.027, 1.345, 17.426], [10.03, 0.233, 13.251], [9.015, 4.597, 20.121], [8.198, 7.288, 18.592], [9.935, 5.801, 17.452], [7.121, 6.008, 15.21], [0.988, 6.217, 15.271], [2.905, 1.458, 19.076], [9.845, 7.181, 18.384], [4.147, 8.835, 14.224], [8.098, 4.447, 14.375], [4.399, 0.9, 16.564], [8.583, 2.809, 12.318], [9.817, 1.112, 16.74], [5.807, 7.259, 12.607], [3.144, 9.324, 17.41], [9.814, 10.01, 17.358], [1.028, 10.492, 18.262], [5.569, 9.738, 18.754], [8.604, 2.231, 19.587], [2.486, 7.943, 15.928], [4.327, 3.144, 11.048], [4.698, 0.726, 14.066]]}, "structure_after_r2SCAN": {"cell_angstrom": [10.5, 10.5, 30.0], "elements": "O O Si O O O O Si O O O Si O O O Si O Si Si O O O O O O O Si O Si Si O O O Si O O Si O Si O Si O O O O Si O O Si O Si O O O O Si O O Si O O Si Si O O Si Si O Si Si O O O Hf O Hf O Hf Hf Hf Hf Hf O O O O O Hf O O O O O O O Hf O Hf O Hf O Hf O O Hf O Hf O Hf O O O Hf O O O O Hf O O O O O Hf O Hf Hf O O O Hf O Hf O O O O Hf O Hf O O O O Ce O O O Ce O O O O O V O Ce O O O O O V O O O Ce Ce Ce", "tags": "0111011001111001111101001101100101010000011001100000110001111011000011011112221212222212111212112221222111221211112221221212112112111111222221211111111111111111111111111", "positions_angstrom": [[8.967, 6.445, 8.461], [0.369, 8.309, 13.361], [2.033, 2.591, 13.509], [5.201, 6.472, 10.154], [9.405, 0.626, 8.347], [1.456, 6.022, 12.567], [9.144, 4.696, 10.498], [9.169, 3.607, 6.592], [5.308, 5.463, 5.633], [5.705, 1.531, 11.709], [7.218, 3.763, 15.98], [4.348, 7.689, 13.164], [6.695, 3.32, 10.111], [7.286, 8.563, 8.225], [1.901, 3.538, 7.874], [0.716, 9.882, 13.576], [5.361, 2.725, 14.656], [1.999, 4.288, 9.275], [8.834, 0.072, 9.754], [2.632, 9.605, 9.939], [4.008, 9.13, 7.714], [3.635, 4.684, 9.287], [6.119, 5.39, 8.066], [0.86, 5.498, 9.134], [2.0, 10.116, 12.498], [8.896, 10.348, 18.225], [3.455, 10.267, 8.709], [9.596, 1.031, 10.803], [3.078, 9.397, 11.476], [6.698, 5.622, 6.514], [3.082, 10.198, 5.552], [9.428, 6.068, 13.376], [2.336, 0.606, 7.885], [0.364, 6.696, 13.588], [7.866, 4.524, 6.167], [3.276, 2.172, 12.55], [9.377, 0.523, 6.72], [7.292, 7.122, 6.158], [1.704, 3.716, 6.271], [3.676, 7.601, 5.418], [1.979, 0.696, 6.29], [4.697, 9.847, 11.378], [1.094, 9.984, 15.17], [3.804, 6.419, 7.598], [4.608, 0.813, 9.232], [2.794, 5.354, 13.19], [7.188, 0.077, 10.05], [8.884, 2.026, 6.268], [8.414, 7.812, 9.135], [9.402, 3.874, 8.177], [4.685, 5.792, 8.789], [0.396, 0.261, 6.143], [2.078, 3.282, 10.482], [3.893, 4.867, 12.13], [2.661, 4.949, 5.708], [9.754, 5.168, 9.082], [0.123, 4.007, 5.91], [0.603, 2.58, 12.706], [9.805, 1.723, 12.256], [6.363, 10.458, 15.088], [7.627, 7.309, 10.495], [7.172, 8.71, 6.591], [7.83, 3.894, 11.044], [3.657, 6.469, 14.054], [8.358, 9.813, 6.222], [4.127, 9.036, 6.097], [3.829, 6.07, 6.015], [2.122, 2.226, 5.715], [6.418, 6.571, 11.257], [5.668, 0.41, 10.556], [5.762, 9.239, 5.925], [9.353, 9.004, 9.708], [2.262, 4.111, 14.113], [5.189, 4.66, 19.514], [3.515, 7.019, 17.004], [3.618, 9.883, 22.655], [0.117, 6.001, 24.135], [1.865, 2.046, 23.758], [0.781, 4.779, 16.475], [7.114, 4.639, 22.665], [5.399, 0.817, 19.999], [1.866, 7.298, 23.763], [8.856, 6.049, 22.184], [7.118, 8.446, 24.19], [8.854, 0.798, 22.172], [0.116, 8.444, 24.186], [3.707, 10.235, 20.476], [0.116, 4.635, 22.66], [7.19, 10.572, 20.525], [9.758, 3.915, 15.501], [2.248, 1.599, 14.729], [5.369, 8.768, 22.374], [5.682, 8.308, 16.681], [1.865, 6.048, 22.18], [-0.289, 6.988, 19.511], [1.584, 3.384, 19.13], [7.114, 3.194, 24.188], [7.116, 9.884, 22.655], [8.862, 3.522, 22.372], [2.319, 1.157, 16.746], [8.865, 8.768, 22.371], [0.115, 9.884, 22.657], [7.11, 0.752, 24.13], [0.441, 4.626, 20.55], [4.286, 8.378, 18.416], [7.629, 4.758, 18.127], [8.862, 2.048, 23.758], [5.364, 3.522, 22.374], [1.768, 0.292, 19.922], [5.367, 6.05, 22.182], [2.673, 7.967, 19.574], [10.275, 3.806, 18.101], [8.648, 2.909, 17.18], [4.926, 4.52, 17.47], [3.617, 0.749, 24.128], [1.868, 3.519, 22.369], [0.116, 3.192, 24.181], [9.062, 0.831, 20.085], [5.363, 0.799, 22.17], [3.616, 8.443, 24.186], [6.901, 4.655, 20.608], [1.866, 8.769, 22.371], [3.295, 4.674, 20.296], [5.368, 7.298, 23.768], [5.38, 6.667, 18.953], [5.547, 2.732, 16.735], [5.364, 2.044, 23.758], [6.993, 5.12, 11.869], [5.418, 2.62, 19.144], [0.108, 0.751, 24.128], [7.005, 9.843, 16.917], [3.287, 7.866, 11.913], [1.674, 6.374, 20.022], [0.046, 9.932, 20.547], [1.701, 5.409, 18.286], [0.492, 1.921, 20.058], [7.113, 6.002, 24.146], [8.865, 7.299, 23.767], [3.613, 3.191, 24.188], [3.616, 4.635, 22.662], [1.863, 0.796, 22.175], [0.299, 8.444, 17.138], [3.616, 6.001, 24.137], [1.884, 3.136, 16.994], [6.332, 6.278, 16.88], [8.835, 9.595, 15.836], [7.102, 1.48, 17.156], [9.973, 0.389, 13.208], [8.864, 4.821, 19.78], [7.984, 7.97, 17.796], [9.683, 6.075, 17.027], [6.943, 6.198, 14.861], [1.004, 6.382, 15.086], [2.81, 1.75, 18.889], [9.636, 7.49, 17.908], [4.141, 8.959, 14.118], [8.078, 4.641, 14.207], [4.261, 1.262, 16.45], [8.533, 2.869, 12.244], [9.947, 1.469, 16.363], [5.802, 7.356, 12.528], [3.119, 9.593, 17.18], [9.977, 10.328, 16.836], [0.983, 10.673, 17.986], [5.611, 9.99, 18.525], [8.482, 2.514, 19.259], [2.469, 8.15, 15.777], [4.358, 3.168, 11.004], [4.838, 0.831, 14.115]]}, "run_times": ["melt and quench of 2 cells with the learned potential PET-MAD, 64 runs (169 atoms): 2,076 to 7,426 s each on 4 vCPUs (AMD EPYC, Intel Xeon).", "r²SCAN relaxation, 126 runs (169 atoms): 527 to 4,284 s each on 16 vCPUs (AMD EPYC, Intel Xeon).", "HSE06 single point, 4 runs (169 atoms): 1,064 to 1,341 s each on 16 vCPUs (AMD EPYC, Intel Xeon).", "r²SCAN relaxation, with no result as it passed its time limit: 21,604 s on 16 vCPUs (Intel Xeon)."]}